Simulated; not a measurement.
{"formula": "BaZrO3", "space_group": "R-3c", "property": "point defect", "of": {"defect": "interstitial H"}, "method": {"name": "DD-RSH-CAM supercell at one k-point, with the atoms held where r²SCAN left them after a search in PBEsol, and corrected for its size", "program": "VASP 6.6.1, with our DFT code for the band gap and the permittivities, and pydefect 0.10.1 for the correction", "known_error": "Hydrogen's levels were 0.13 eV from measured ones on average in eight semiconductors, though in wide gaps it came out deep where a shallow state is also seen."}, "notes": ["Charges from +1 to −1 were calculated, in a supercell of 60 atoms whose images lie 10.3 Å apart. There, at one mean-value k-point, away from Γ, VASP relaxed ten defect structures with PBEsol, and then, with r²SCAN, the best at each charge that the defect held. A relaxation stops, often at its first step in the second functional, once it is predicted to gain under 4 meV more in the first or 8 meV in the second, and that gain is counted. One that runs out of steps may have up to 50 meV left. The size correction (after Kumagai and Oba) uses a static permittivity of 53 to 54 by axis.", "Only its likeliest places were calculated, so a lower one may have been missed. Only the nearest neighbours are listed, so longer bonds may be left out.", "The remaining notes are on the crystal's structure and ground state.", "The gap in r²SCAN is typically 20 to 30% too narrow, by our tests."], "values": {"host_band_gap_eV": 5.83, "stable_charges": [1, -1], "transition_levels": [{"charges": "+1/-1", "above_valence_band_eV": 4.82, "below_conduction_band_eV": 1.01}]}, "structure": {"cell": {"a": 5.947, "c": 14.564}, "sites": [["Ba", "6a", 0, 0, 0.25], ["Zr", "6b", 0, 0, 0], ["O", "18e", 0.4921, 0, 0.25]], "relaxed_in": "r²SCAN", "starting_structure": "a calculated one from the Open Quantum Materials Database"}, "ground_state": {"method": "r²SCAN", "program": "our DFT code", "energy_above_hull_meV_per_atom": 0, "magnetic_order": "none"}, "notes_on_the_results": {"notes": ["VASP then ran DD-RSH-CAM on two of the defect's structures and on the perfect cell, with the atoms held. Those are the states that were stable in r²SCAN or might become so, and the hybrid hasn't tested any other charge. The valence-band top is the perfect cell's highest level, moved by r²SCAN's step from its k-point to the true top, and the gap of 5.8 eV is DD-RSH-CAM's by our DFT code. DD-RSH-CAM's share of exact exchange falls from 100% at short range to 22% at long range, which is the inverse of the crystal's electronic permittivity, and is half way between at 0.3 Å. Where a band edge is made of d levels whose shell isn't full, DD-RSH-CAM's gap can be far too wide: by 1 to 3 eV in the monoxides from MnO to NiO (Liu et al., 2020, J. Phys.: Condens. Matter 32, 015502). In our tests it is 0.7 eV too wide in TiO₂, whose shell is empty, and in LiCoO₂, whose cobalt has no moment, it is 6.5 eV where HSE06 gives 4.2.", "As the Fermi level rises through the gap, the defect's charge goes from +1 to −1. (+1/−1) lies 4.82 eV above the valence-band top and 1.01 eV below the conduction-band bottom. It takes more than one electron at once (negative U), and there the charge 0 lies 1.01 eV higher by a hydrogen-like estimate.", "Counting from the valence-band top, the study from r²SCAN's energies, in HSE06's gap of 4.7 eV, has (+1/−1) at 3.90 eV. That puts (+1/−1) 0.80 eV below HSE06's conduction-band bottom.", "At a charge of +1, it has 1 O at 0.97 Å. At a charge of −1, it has 1 Zr at 1.94 Å, 2 O at 2.17 to 2.20 Å and 2 Ba at 2.40 to 2.42 Å.", "The remaining notes are on the crystal's structure and ground state.", "The crystal's structure is within 0.1 Å of space group Pm-3m."]}, "run_times": {"this_property": ["Our DFT code, r²SCAN DFPT permittivity and Born charges with their ground state (10 atoms, 4×4×4 k-mesh, further k-points of its own for the field's response): 17 s on 4 vCPUs (AMD EPYC).", "Our DFT code, RPA@r²SCAN dielectric matrix at one q-point with its ground state (10 atoms, 4 k-points, 1,335 empty bands, 150 eV screening cutoff): 12 s on 16 vCPUs (AMD EPYC).", "Our DFT code, DD-RSH-CAM single point (10 atoms, 50 k-points): 19 s on 16 vCPUs (AMD EPYC).", "Our DFT code, r²SCAN single point, 2 runs (10 atoms): 6 s (4×4×4 k-mesh) and 10 s (7×7×7 k-mesh) on 4 vCPUs (AMD EPYC).", "Our DFT code, HSE06 single point (10 atoms, 50 k-points): 11 s on 16 vCPUs (AMD EPYC).", "Our DFT code, r²SCAN single point with band energies (10 atoms, 5×5×5 k-mesh, bands at 4 k-points): 7 s on 4 vCPUs (AMD EPYC).", "Our DFT code, r²SCAN DFPT Γ-point phonons, permittivity and Born charges with their ground state (10 atoms, 4×4×4 k-mesh, further k-points of its own for the field's response): 14 s on 16 vCPUs (AMD EPYC).", "pydefect, finite-size charge corrections, 14 runs: 2 to 3 s each on 4 vCPUs (AMD EPYC), summing to 37 s.", "Its runs, timed or not, include those on the perfect crystal, and the semilocal search for the defect's structures."]}}